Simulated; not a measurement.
{"formula": "WSe2", "space_group": "P6_3/mmc", "property": "phonon-limited carrier mobility", "of": {"carriers": "electrons"}, "method": {"name": "Iterated Boltzmann equation with all phonons and electron–phonon matrix elements in PBEsol at the structure given, dipoles and quadrupoles included, on bands that our own script fitted to HSE06's, with spin–orbit coupling in the bands but not in the permittivities", "program": "ABINIT 10.8.3, and our DFT code for HSE06's bands", "known_error": "It leaves out defects, dopants and two-phonon scattering, and in our tests on ten mobilities it gave 0.7 to 3.2 times the measured value, and typically 1.7 times."}, "notes": ["Values without an axis are means over directions.", "The phonon that bends the layers is hard to interpolate, and our own script may have corrected it, which moved that phonon by 15 to 27% in two tests.", "The acoustic phonons' share is that of the resistivity's mean over directions, on the coarser mesh of wavevectors.", "The remaining notes are on the crystal's structure and ground state.", "The gap in r²SCAN+rVV10 is typically 20 to 30% too narrow, by our tests."], "values": {"drift_mobility_300K_cm2_per_V_s": 200, "drift_mobility_by_axis_300K_cm2_per_V_s": {"a": 200, "c": 210}, "weighted_mobility_300K_cm2_per_V_s": 420, "diffusion_coefficient_300K_cm2_per_s": 5.2, "momentum_relaxation_time_300K_fs": 58, "acoustic_branches_share_of_resistance_to_nearest_5_percent": 25, "conductivity_mass_300K_in_electron_masses": 0.51, "density_of_states_mass_of_all_valleys_300K_in_electron_masses": 1.6, "effective_density_of_states_300K_1e19_per_cm3": 5.3, "modelled_seebeck_coefficient_at_1e18_per_cm3_300K_microvolt_per_K": -490, "modelled_highest_power_factor_300K_microwatt_per_cm_K2": 35, "electronic_permittivity": 11.0, "static_permittivity": 11.2}, "structure": {"cell": {"a": 3.3, "c": 13.149}, "sites": [["W", "2c", "1/3", "2/3", 0.25], ["Se", "4f", "1/3", "2/3", 0.6233]], "relaxed_in": "r²SCAN+rVV10", "starting_structure": "a measured one from the Crystallography Open Database"}, "ground_state": {"method": "r²SCAN+rVV10", "program": "our DFT code", "energy_above_hull_meV_per_atom": 0, "magnetic_order": "none"}, "notes_on_the_results": {"notes": ["The electrons lie in six valleys near k = (0.18, 0.18, 0) in the cell's reciprocal vectors. The band's next minimum is 0.22 eV further from the gap, in two valleys at K. The valleys' places and number are PBEsol's.", "The permittivities are PBEsol's, with its gap widened by 0.51 eV, as much as HSE06 widens it between PBEsol's edges. The atoms' motion adds next to nothing to the permittivity, so the optical phonons set up almost no electric field.", "The Seebeck coefficient and the power factor are from a model with these carriers alone, in which the conductivity is a power of the energy, fitted to the Boltzmann equation's solution. The power factor is the highest within the doping that the model covers, at about 4 × 10¹⁹ per cm³. The model leaves out scattering by dopants, screening by their carriers, and phonon drag. In our tests on 19 samples of seven crystals, within the doping that it covers, the model gave 0.3 to 1.4 times the measured Seebeck coefficients, and typically 0.8 times. It gave 1.2 to 6 times four measured power factors. With a third as many wavevectors the power factor is 19% higher.", "With PBEsol's own bands (conductivity mass 0.54 mₑ) and electronic permittivity (12.3), the mobility would be about the same. With a third as many wavevectors for the carriers, the mobility is 8% higher.", "The mobility across the layers, which are taken as perfectly stacked, may be far too high. In the one crystal that we tested, the electrons' came out at five to seven times the measured one."]}, "run_times": {"this_property": ["ABINIT, PBEsol search for band valleys with its ground state (6 atoms, bands with spin–orbit coupling): 6.5 min on 32 vCPUs (Intel Xeon).", "ABINIT, PBEsol DFPT electron–phonon coupling with its ground state and iterative Boltzmann mobilities (6 atoms, 50-point q-mesh, k-meshes up to 56×56×12 near the band edge, bands with spin–orbit coupling): 33 min on 60 vCPUs (Intel Xeon)."]}}